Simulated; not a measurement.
{"formula": "MgV2O6", "space_group": "C2/m", "property": "elastic stiffness", "method": {"name": "r²SCAN, from the stresses under strains of about 1% with the atoms relaxed, at 0 K", "program": "dft", "known_error": "In our tests of r²SCAN on semiconductors and insulators without moments, the bulk modulus was typically 6% from the measured one (167 crystals), and the shear modulus 4%, mostly too high (57)."}, "notes": ["The constants are the independent ones, in Voigt's notation, with x along a and y in the plane of a and b.", "The first three moduli are a polycrystal's, as Hill's means of Reuss's and Voigt's bounds, and they give the sound speeds and the Debye temperature. The hydrostatic bulk modulus is a single crystal's, in the limit of zero pressure. The minimum conductivity is Cahill's estimate of what vibrations alone would carry in the same solid fully disordered, at high temperature, and isn't the crystal's.", "An elastically stable crystal can still have unstable vibrations.", "The remaining notes are on the crystal's structure and ground state.", "A real form can lie above another if it is made at high pressure or temperature. DFT can also misrank two forms, as r²SCAN puts rutile above anatase, and hcp Co above bcc.", "In our tests on thirteen oxides of pentavalent V, the gap in r²SCAN was from 13% narrower than the measured one to 30% wider, and more often wider."], "caution": "Some of these results are doubtful; see the notes after them.", "values": {"bulk_modulus_GPa": 58.7, "shear_modulus_GPa": 39.2, "young_modulus_GPa": 96.1, "poisson_ratio": 0.23, "elastically_stable": true, "elastic_constants_GPa": {"C11": 118, "C12": 85.5, "C13": 22.8, "C22": 211, "C23": 76.2, "C33": 85.6, "C44": 59.6, "C55": 50.5, "C66": 55.8, "C15": -13.9, "C25": -41.4, "C35": -49.1, "C46": -2.6}, "density_g_per_cm3": 3.65, "hydrostatic_bulk_modulus_GPa": 30.3, "bulk_modulus_bounds_GPa": [30.3, 87.0], "shear_modulus_bounds_GPa": [29.8, 48.5], "universal_anisotropy_index": 5.0, "bulk_over_shear_modulus": 1.5, "young_moduli_along_x_y_z_GPa": [81.9, 105, 30.2], "linear_compressibilities_along_x_y_z_per_TPa": [8.94, -3.73, 27.8], "longitudinal_sound_speed_km_per_s": 5.51, "transverse_sound_speed_km_per_s": 3.28, "mean_sound_speed_km_per_s": 3.63, "debye_temperature_K": 482, "minimum_lattice_thermal_conductivity_W_per_m_K": 1.3}, "structure": {"cell": {"a": 9.326, "b": 3.44, "c": 6.784, "beta": 111.57}, "sites": [["Mg", "2a", 0, 0, 0], ["V", "4i", 0.1952, 0, 0.6596], ["O", "4i", 0.0417, 0, 0.7267], ["O", "4i", 0.3085, 0, 0.4364], ["O", "4i", 0.3489, 0, 0.8854]], "relaxed_in": "r²SCAN", "starting_structure": "a measured one from the Crystallography Open Database"}, "ground_state": {"method": "r²SCAN", "program": "dft", "energy_above_hull_meV_per_atom": 13, "magnetic_order": "none"}, "notes_on_the_results": {"notes": ["The crystal is so anisotropic that its polycrystal's moduli are only a rough guide.", "The remaining notes are on the crystal's structure and ground state.", "The crystal lies 13 meV per atom above another structure of this formula, one built by analogy with a form of NiV₂O₆, in space group C2/c."]}, "run_times": {"this_property": ["r²SCAN relaxation in a fixed cell for the elastic constants, 9 runs (9 atoms, 240 k-points): from 7 s (2 steps) to 28 s (6 steps) on 16 vCPUs (AMD EPYC), summing to 2.5 min."]}}